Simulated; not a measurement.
{"formula": "Ba2Pt3SnO12", "space_group": "Cm", "property": "Bader charges", "method": {"name": "r²SCAN, with Bader's analysis of the density", "program": "our DFT code", "known_error": "In our tests on over 100 crystals, our DFT code's and VASP's mean charges of an element differed by 0.01 e in the median, and by about 0.3 e at most, in perchlorates, where our DFT code's match a calculation with all the electrons."}, "notes": ["Sites are numbered by element in the order of the structure's list, and are given only where an element's atoms differ by 0.05 e or more.", "A Bader charge is not an oxidation state: in a salt it's usually smaller, and in an alloy it also counts how the atoms share the space.", "Our own script averages the atoms' charges, and gives any maximum of the density on a bond between two like atoms of a non-metal or metalloid to those atoms.", "Electrons between the atoms, as in an electride, count as an atom's unless the density has a maximum there.", "The values leave out spin–orbit coupling.", "The remaining notes are on the crystal's structure and ground state.", "Without a U, r²SCAN can turn an insulating oxide or halide with moments into a metal.", "The magnetic orders were compared without spin–orbit coupling, which is strong on Pt, and can change which is lowest.", "r²SCAN can give a metal moments that are too large, or that the real one lacks, and can choose the wrong order."], "caution": "The crystal's structure or ground state is in some doubt; see the notes after the results.", "values": {"mean_charges_e": {"Ba": 1.7, "Pt": 1.91, "Sn": 2.55, "O": -0.97}, "charges_of_unlike_sites_e": {"O1": -0.93, "O2": -1.09, "O3": -1.04, "O4": -0.82, "O5": -0.89, "O6": -1.07, "O7": -1.1, "O8": -0.83}, "mean_basin_volumes_Å3": {"Ba": 27.4, "Pt": 11.7, "Sn": 10.2, "O": 13.1}}, "structure": {"cell": {"a": 12.334, "b": 7.1, "c": 7.151, "beta": 124.59}, "sites": [["Ba", "2a", 0, 0, 0], ["Ba", "2a", 0.2401, 0, 0.7241], ["Pt", "2a", 0.5878, 0, 0.3699], ["Pt", "4b", 0.337, 0.2507, 0.3651], ["Sn", "2a", 0.5903, 0, 0.8674], ["O", "2a", 0.2633, 0, 0.3264], ["O", "2a", 0.5025, 0, 0.041], ["O", "2a", 0.6801, 0, 0.7004], ["O", "2a", 0.9104, 0, 0.4088], ["O", "4b", 0.2016, 0.2887, 0.4216], ["O", "4b", 0.2097, 0.2703, 0.0338], ["O", "4b", 0.4539, 0.2142, 0.6963], ["O", "4b", 0.4725, 0.2105, 0.3116]], "relaxed_in": "r²SCAN", "starting_structure": "a calculated one from the Alexandria database"}, "ground_state": {"method": "r²SCAN", "program": "our DFT code", "energy_above_hull_meV_per_atom": 121, "magnetic_order": "ferromagnetic", "kind_of_order_is_decided_in_this_method": false}, "notes_on_the_results": {"notes": ["The remaining notes are on the crystal's structure and ground state.", "The crystal's relaxation began in space group R-3m with 18 atoms in the primitive cell, and didn't keep that symmetry.", "The magnetic order is undecided, since the lowest states are too close to rank with confidence.", "Spin–orbit coupling takes the ground state's density of states at the Fermi level from 0.26 to 0.35 per eV per atom."]}, "run_times": {"this_property": ["Our DFT code, r²SCAN single point with Bader charges (36 atoms, 256 k-points, spin-polarised): 5.1 min on 16 vCPUs (AMD EPYC)."]}}